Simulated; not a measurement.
{"formula": "CaAc2IrO6", "space_group": "P2_1/c", "property": "orbital make-up of the electronic states", "method": {"name": "r²SCAN, with Löwdin's projections of the states", "program": "our DFT code", "known_error": "In our tests on 61 crystals, our DFT code and VASP agreed within 0.05 eV on a centre and 1 point on a share nine times in ten, but another choice of orbitals often changes a share by 10 to 60% of itself, and typically moves a centre by 0.1 eV, or by 0.3 for an early metal's d and 0.7 for a metal's p."}, "notes": ["Our DFT code projects the states on free atoms' orbitals, made orthogonal by Löwdin's method, and our own script averages over energy, so counts and shares are approximate.", "A shell's centre is the mean energy of the middle 80% of its filled states, over all its element's atoms, and its marks are the means around their 10% and 90% points. Its count includes its share of the bonds, so a formally empty shell has one too.", "What a shell has below the lowest energy that is counted, as in the 2s bands of N, O and F, is left out, so its count can be short.", "Energies are from the valence-band top, and states are counted down to −12 eV. A shell may have gaps between its marks, so its centre is a mean and needn't be a level. Weight in a distant band can pull a mark far out, and the centre too.", "The shares of the highest filled and the lowest empty state are means over any states that are degenerate with them. Those within 0.3 eV can differ, since a flatter band nearby can outweigh that state.", "The rest of the states lies in shells that aren't named, such as most elements' outer s, or in no orbital, as between the atoms. Most metals' empty p shells aren't projected on, so their neighbours' counts and shares take in part of that weight.", "The empty d shell of Ca is projected on for the shares, and not for the counts.", "The d shells of Ca and Ac are wide enough to take in part of the neighbours' states, so their weight in the filled states can be too high.", "The f shell of Ac is empty in the free atom, so its count is mixed in from other states, and its weight in the filled states depends much on the projection.", "These states are calculated without spin–orbit coupling, which would split Ir 5d.", "The remaining notes are on the crystal's structure and ground state.", "The magnetic orders were compared without spin–orbit coupling, which is strong on Ir, and can change which is lowest.", "r²SCAN can choose the wrong magnetic order, or give one to a crystal that really has none."], "caution": "The crystal's structure or ground state is in some doubt; see the notes after the results.", "values": {"filled_shells": {"Ac 6d": {"electrons_per_atom": 1.1, "centre_eV": -4.09, "lower_mark_eV": -6.0, "upper_mark_eV": -1.9}, "Ac 5f": {"electrons_per_atom": 0.4, "centre_eV": -3.63, "lower_mark_eV": -5.9, "upper_mark_eV": -1.6}, "Ir 5d": {"electrons_per_atom": 6.6, "centre_eV": -3.5, "lower_mark_eV": -6.2, "upper_mark_eV": -0.3}, "O 2p": {"electrons_per_atom": 4.9, "centre_eV": -3.72, "lower_mark_eV": -5.9, "upper_mark_eV": -2.0}}, "shares_within_0.3_eV_of_the_valence_band_top_percent": {"Ir 5d": 57, "O 2p": 36, "Ac 6d": 3, "Ac 5f": 1, "Ca 3d": 1, "the rest": 2}, "shares_within_0.3_eV_of_the_conduction_band_bottom_percent": {"Ir 5d": 64, "O 2p": 28, "Ac 6d": 4, "Ca 3d": 2, "Ac 5f": 1, "the rest": 2}, "shares_of_the_highest_filled_state_percent": {"Ir 5d": 58, "O 2p": 37, "Ac 5f": 2, "Ac 6d": 1, "Ca 3d": 1, "the rest": 1}, "shares_of_the_lowest_empty_state_percent": {"Ir 5d": 63, "O 2p": 25, "Ca 3d": 5, "Ac 6d": 4, "the rest": 2}, "other_spins_edge_below_the_valence_band_top_eV": 0.22, "other_spins_edge_above_the_conduction_band_bottom_eV": 2.73, "top_and_bottom_have_opposite_spins": false}, "structure": {"cell": {"a": 5.793, "b": 5.927, "c": 10.171, "beta": 124.65}, "sites": [["Ca", "2a", 0, 0, 0], ["Ac", "4e", 0.2588, 0.0502, 0.7497], ["Ir", "2d", 0.5, 0, 0.5], ["O", "4e", 0.1777, 0.024, 0.2621], ["O", "4e", 0.2602, 0.689, 0.0422], ["O", "4e", 0.3625, 0.2206, 0.0475]], "relaxed_in": "r²SCAN", "starting_structure": "a calculated one from the Alexandria database"}, "ground_state": {"method": "r²SCAN", "program": "our DFT code", "energy_above_hull_meV_per_atom": 0, "magnetic_order": "ferromagnetic", "kind_of_order_is_decided_in_this_method": false}, "notes_on_the_results": {"notes": ["The remaining notes are on the crystal's structure and ground state.", "The magnetic order is undecided, since the lowest states are too close to rank with confidence.", "The gap depends on the order: in r²SCAN and on the same k-points, another state, with opposed spins and no net moment, has a gap that is 0.24 eV wider.", "Without a U, the gap in r²SCAN of a compound with moments on an open d shell can be several times too narrow."]}, "run_times": {"this_property": ["Our DFT code, r²SCAN single point with density of states, 2 runs (20 atoms, 100 k-points, 700-point k-mesh for the density of states, spin-polarised): 4.2 to 4.3 min each on 16 vCPUs (Intel Xeon).", "Of these, the runs added for the analysis of the shells (methods run: r²SCAN) used 67 vCPU-minutes.", "Of these, the runs added for the analysis of the band edges (methods run: r²SCAN) used 68 vCPU-minutes.", "A calculation may also rest on runs that weren't added for it."]}}